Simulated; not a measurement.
{"formula": "SrCaFe(PO4)2", "space_group": "P-1", "property": "refractive index and optical absorption", "method": {"name": "r²SCAN+U by independent particles, moved to HSE06's gap, without excitons, local fields, phonons or spin–orbit coupling", "program": "dft", "known_error": "We have no test on magnets, and in our tests on 54 other crystals with direct gaps over 1.2 eV, it missed the refractive index measured below the gap by 3% on average."}, "notes": ["In a magnet one shift for all transitions is crude, and those within an ion's own shell, which colour many such crystals, are missing.", "The onsets share the error of HSE06's gap. In our tests on 44 magnetic insulators of 3d metals, HSE06 missed the measured gap, mostly an edge of absorption, by 0.7 eV on average, and was usually too wide.", "The remaining notes are on the crystal's structure and ground state.", "In our tests on oxides, the gap in r²SCAN with a U missed measured ones by 0.5 eV on average, and was about as often too wide as too narrow.", "r²SCAN+U can choose the wrong magnetic order, or give one to a crystal that really has none."], "caution": "The crystal's structure or ground state is in some doubt; see the notes after the results.", "structure": {"cell": {"a": 5.628, "b": 6.863, "c": 9.485, "alpha": 109.29, "beta": 101.3, "gamma": 98.47}, "sites": [["Sr", "2i", 0.2336, 0.1928, 0.438], ["Ca", "2i", 0.4858, 0.5826, 0.8378], ["Fe", "2i", 0.1296, 0.8405, 0.0582], ["P", "2i", 0.1164, 0.5843, 0.2813], ["P", "2i", 0.3398, 0.0362, 0.797], ["O", "2i", 0.079, 0.4166, 0.1155], ["O", "2i", 0.1104, 0.4573, 0.658], ["O", "2i", 0.128, 0.963, 0.865], ["O", "2i", 0.1589, 0.8035, 0.2702], ["O", "2i", 0.2384, 0.001, 0.628], ["O", "2i", 0.353, 0.5547, 0.3785], ["O", "2i", 0.4534, 0.0906, 0.1864], ["O", "2i", 0.4706, 0.271, 0.8999]], "relaxed_in": "r²SCAN+U (U = 2.5 eV on Fe)", "starting_structure": "a calculated one from the Materials Project"}, "values": {"refractive_index_at_long_wavelengths": 1.69, "electronic_permittivity": 2.87, "refractive_index_at_589_nm": 1.71, "refractive_index_at_589_nm_by_polarisation": {"at 9° from b": 1.7, "at 38° from c": 1.71, "at 51° from a": 1.72}, "birefringence_at_long_wavelengths": 0.022, "birefringence_at_589_nm": 0.024, "abbe_number": 60, "onset_of_direct_absorption_at_1_per_μm_eV": 4.45, "onset_above_band_gap_eV": 0.41, "onset_of_direct_absorption_at_10_per_μm_eV": 6.72, "direct_absorption_at_589_nm_per_μm": 0, "efficiency_of_an_ideal_solar_cell_0.5_μm_thick_by_direct_absorption_percent": 0.0}, "ground_state": {"method": "r²SCAN+U", "program": "dft", "energy_above_hull_meV_per_atom": 15, "magnetic_order": "antiferromagnetic"}, "notes_on_the_results": {"notes": ["Every transition is moved up by 0.73 eV, which makes the least direct gap 4.04 eV, as in HSE06. That is also its band gap.", "The transition across r²SCAN+U's least direct gap is forbidden or nearly so: its Kane energy 2|p|²/m is under 0.01 eV. No transition at that point up to 3.0 eV higher has a mean Kane energy of 1 eV.", "Direct absorption that is under 1 per μm, but can still matter in a thick piece, begins at the least direct gap of 4.04 eV.", "Some polarisation reaches 1 per μm at 4.23 eV, and each has done so by 5.49 eV. But they don't all reach it at once until 5.86 eV.", "The remaining notes are on the crystal's structure and ground state.", "The lowest calculated mixture of competing phases rests on the fitted energy of Fe, with which that metal's compounds are usually off by 0.1 eV for each of its atoms, and seldom by over 0.3. Alloys and other metal-rich compounds of Fe are left out in r²SCAN+U, and one of them might lower the mixture."]}, "run_times": {"this_property": ["HSE06 single point with band energies (52 atoms, 8 k-points, bands at 4 k-points, spin-polarised): 94 s on 32 vCPUs (AMD EPYC).", "r²SCAN+U single point with independent-particle optics, 2 runs (52 atoms, 80 k-points, spin-polarised): 5.5 min (1 k-point for the optics, 139 empty bands) and 80 min (206 empty bands) on 16 vCPUs (AMD EPYC).", "Together these used 24 vCPU-hours."]}}